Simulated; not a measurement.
{"pair": "H–V", "atomic_numbers": [1, 23], "series": ["Short-range repulsion between H and another atom", "Short-range repulsion between V and another atom"], "about": "The energy of two neutral atoms as they're pushed together, over that of the separate atoms in the same method. It sets how an ion scatters and slows in plasma etching, sputtering and implantation. Each value is that of the lowest electronic state found with the nuclei at rest. A real collision can be too fast to stay in that state, and can eject electrons, and in a solid the neighbours change the last few eV.", "method": "All-electron calculations in PySCF, spin-unrestricted, with scalar relativity (spin-free X2C), Gaussian nuclei, density fitting and no spin–orbit coupling. The basis is Dyall's uncontracted all-electron triple-zeta one, to which we added even-tempered diffuse functions, and d and f functions in its gaps. It has no counterpoise correction. Of the functionals, r²SCAN is the main one, and only ωB97M-V has a term for dispersion.", "search": "At each distance r²SCAN searched the spins and the numbers of filled σ, π, δ and φ orbitals, in the like double-zeta basis, with real orbitals and the symmetry C2v. It moved one electron at a time, tried the neighbouring distances' configurations and orbitals, and tried opposite spins on the two atoms. The other methods ranked up to twelve of its configurations within 2 eV of its lowest, in that basis. Its own lowest few and each of theirs were then run in the triple-zeta basis, where each method gives its lowest. They all start from r²SCAN's orbitals, so they can miss a state that it puts higher or lacks, as where Hartree–Fock would part the two spins further, or slide into another of the same symmetry. No solution's stability was tested, so one may be a saddle point, and too high. For each free atom, up to eight within 2 eV were run in every method. A d-block atom was also run from every high-spin filling of its s and d orbitals, and of their hybrids. Under about 100 eV, Hartree–Fock then made a like search of its own for the pair, and gives the lower of its two results. MP2 and CCSD(T) weren't run on that search's states.", "correlated_methods": "CCSD(T) is unrestricted MP2 in the triple-zeta basis, plus the difference between CCSD(T) and MP2 in the double-zeta one, without its highest empty orbitals. For the pair it's the lowest over the configurations that are lowest in r²SCAN, ωB97M-V or MP2. A run with an amplitude over 0.6 has broken down, and isn't counted, for the pair or for an atom. CCSD(T) also needs the same Hartree–Fock determinant in both bases. So under 100 eV it isn't given where a jump in the difference between their MP2 correlation energies suggests otherwise, as at about 0.2% of points. MP2 and CCSD(T) correlate all 24 electrons.", "formulas": "ZBL, Kr–C and Molière aren't calculations of this pair. They're the general screened Coulomb formulas that simulators of sputtering and implantation use, with the last two on Firsov's screening length, as in SDTrimSP's manual (Mutzke et al., report IPP 2019-02).", "numerical_checks": "A sample of 89 pairs was searched again, about twice as widely. Atoms with open d shells are the hardest to search, and there is one such atom in 39 of those pairs, and two in 14. Of the sample's 1845 distances, the second search was over 0.05 eV lower at 5 (at worst by 0.08 eV, for Mg–La at 2.2 Å, or 4% of its energy of 2.11 eV), and the first at 4 (at worst by 0.12 eV, for Br–Zr at 2 Å, or 7.1% of its energy of -1.67 eV). At 24 test geometries of 12 pairs, a much finer grid, exact integrals on the same density, and dropping fewer nearly dependent functions each moved r²SCAN's repulsion by at most 0.004 eV, and at most 0.7%.", "lab_check": "This sort of pair hasn't been checked against measurements, which we have only for pairs of noble gases. Pairs of noble gases missed our check against 26 curves of 14 pairs, which were fitted to the scattering of fast beams between 1954 and 1974, and mostly come from one review (Leonas, Sov. Phys. Usp. 15, 266 (1973)). At the middles of those curves, from 0.4 to 78 eV, r²SCAN's closest approach is off by a mean 5.4% (the mark was 5%, the signed mean is +3.7% and the worst 13%), CCSD(T)'s by 5.4% and the ZBL formula's by 9.7%. In its changes between pairs, of a mean 0.61 Å, r²SCAN is off by 21% (the mark was a third), with the right sign in 219 of the 222 over 0.1 Å.", "doubts": ["CCSD(T) puts the free V atom's configuration that is lowest in r²SCAN 0.3 eV over another. So the two methods' curves end in unlike atoms, and r²SCAN's last few eV are less sure, as are the formulas' errors against them."], "free_atoms_in_r²SCAN": {"H": {"spin": 1, "highest_filled_level_eV": -8.03}, "V": {"spin": 5, "highest_filled_level_eV": -2.8, "spin_in_other_methods": {"ωB97M-V": 3, "Hartree–Fock": 3, "CCSD(T)": 3}}}, "energies_eV": [{"distance_Å": 0.05, "r²SCAN": 4680.3, "LDA": 4680.1, "PBE0": 4680.4, "ωB97M-V": 4681.0, "Hartree–Fock": 4682.6, "MP2": 4680.4, "CCSD(T)": 4681.0, "ZBL": 4709.6, "Kr–C": 4816.9, "Molière": 4584.7}, {"distance_Å": 0.07, "r²SCAN": 2980.5, "LDA": 2980.2, "PBE0": 2980.6, "ωB97M-V": 2981.1, "Hartree–Fock": 2982.6, "MP2": 2980.5, "CCSD(T)": 2981.1, "ZBL": 2992.6, "Kr–C": 3068.4, "Molière": 2918.4}, {"distance_Å": 0.1, "r²SCAN": 1775.2, "LDA": 1774.9, "PBE0": 1775.3, "ωB97M-V": 1775.6, "Hartree–Fock": 1777.2, "MP2": 1775.1, "CCSD(T)": 1775.7, "ZBL": 1783.0, "Kr–C": 1830.6, "Molière": 1745.2}, {"distance_Å": 0.125, "r²SCAN": 1257.8, "LDA": 1257.3, "PBE0": 1257.8, "ωB97M-V": 1258.1, "Hartree–Fock": 1259.7, "MP2": 1257.6, "CCSD(T)": 1258.2, "ZBL": 1259.7, "Kr–C": 1294.2, "Molière": 1236.4}, {"distance_Å": 0.15, "r²SCAN": 939.5, "LDA": 938.8, "PBE0": 939.5, "ωB97M-V": 939.7, "Hartree–Fock": 941.3, "MP2": 939.2, "CCSD(T)": 939.8, "ZBL": 933.3, "Kr–C": 960.3, "Molière": 918.8}, {"distance_Å": 0.2, "r²SCAN": 577.8, "LDA": 576.7, "PBE0": 577.6, "ωB97M-V": 577.7, "Hartree–Fock": 580.3, "MP2": 577.7, "CCSD(T)": 578.1, "ZBL": 561.7, "Kr–C": 581.5, "Molière": 557.9}, {"distance_Å": 0.25, "r²SCAN": 380.3, "LDA": 379.3, "PBE0": 380.2, "ωB97M-V": 380.2, "Hartree–Fock": 382.7, "MP2": 380.2, "CCSD(T)": 380.6, "ZBL": 365.8, "Kr–C": 382.8, "Molière": 368.9}, {"distance_Å": 0.3, "r²SCAN": 258.5, "LDA": 257.7, "PBE0": 258.4, "ωB97M-V": 258.4, "Hartree–Fock": 260.7, "MP2": 258.4, "CCSD(T)": 258.8, "ZBL": 250.9, "Kr–C": 266.1, "Molière": 258.8}, {"distance_Å": 0.35, "r²SCAN": 179.4, "LDA": 178.7, "PBE0": 179.3, "ωB97M-V": 179.2, "Hartree–Fock": 181.4, "MP2": 179.3, "CCSD(T)": 179.6, "ZBL": 178.7, "Kr–C": 192.2, "Molière": 189.6}, {"distance_Å": 0.4, "r²SCAN": 126.7, "LDA": 126.1, "PBE0": 126.6, "ωB97M-V": 126.5, "Hartree–Fock": 128.5, "MP2": 126.6, "CCSD(T)": 126.9, "ZBL": 131.0, "Kr–C": 142.8, "Molière": 143.5}, {"distance_Å": 0.45, "r²SCAN": 91.07, "LDA": 90.51, "PBE0": 90.97, "ωB97M-V": 90.91, "Hartree–Fock": 92.85, "MP2": 90.95, "CCSD(T)": 91.02, "ZBL": 98.26, "Kr–C": 108.5, "Molière": 111.5}, {"distance_Å": 0.5, "r²SCAN": 66.63, "LDA": 66.08, "PBE0": 66.52, "ωB97M-V": 66.37, "Hartree–Fock": 68.3, "MP2": 66.51, "CCSD(T)": 66.48, "ZBL": 75.15, "Kr–C": 83.89, "Molière": 88.36}, {"distance_Å": 0.6, "r²SCAN": 37.38, "LDA": 36.82, "PBE0": 37.3, "ωB97M-V": 37.07, "Hartree–Fock": 39.05, "MP2": 37.3, "CCSD(T)": 37.16, "ZBL": 46.04, "Kr–C": 52.31, "Molière": 58.06}, {"distance_Å": 0.7, "r²SCAN": 21.89, "LDA": 21.29, "PBE0": 21.88, "ωB97M-V": 21.74, "Hartree–Fock": 23.85, "MP2": 21.87, "CCSD(T)": 21.82, "ZBL": 29.62, "Kr–C": 34.07, "Molière": 39.79}, {"distance_Å": 0.8, "r²SCAN": 12.92, "LDA": 12.3, "PBE0": 12.98, "ωB97M-V": 13.06, "Hartree–Fock": 15.23, "MP2": 12.92, "CCSD(T)": 13.13, "ZBL": 19.78, "Kr–C": 22.97, "Molière": 28.05}, {"distance_Å": 0.9, "r²SCAN": 7.33, "LDA": 6.729, "PBE0": 7.425, "ωB97M-V": 7.51, "Hartree–Fock": 9.617, "MP2": 7.446, "CCSD(T)": 7.692, "ZBL": 13.59, "Kr–C": 15.91, "Molière": 20.18}, {"distance_Å": 1.0, "r²SCAN": 3.671, "LDA": 3.115, "PBE0": 3.79, "ωB97M-V": 3.852, "Hartree–Fock": 5.813, "MP2": 3.889, "CCSD(T)": 4.034, "ZBL": 9.562, "Kr–C": 11.28, "Molière": 14.73}, {"distance_Å": 1.1, "r²SCAN": 1.229, "LDA": 0.73, "PBE0": 1.362, "ωB97M-V": 1.393, "Hartree–Fock": 3.185, "MP2": 1.522, "CCSD(T)": 1.583, "ZBL": 6.854, "Kr–C": 8.144, "Molière": 10.88}, {"distance_Å": 1.2, "r²SCAN": -0.393, "LDA": -0.835, "PBE0": -0.255, "ωB97M-V": -0.253, "Hartree–Fock": 1.356, "MP2": -0.012, "CCSD(T)": -0.049, "ZBL": 4.991, "Kr–C": 5.975, "Molière": 8.102}, {"distance_Å": 1.3, "r²SCAN": -1.446, "LDA": -1.837, "PBE0": -1.306, "ωB97M-V": -1.331, "Hartree–Fock": 0.09, "MP2": -0.972, "CCSD(T)": -1.109, "ZBL": 3.683, "Kr–C": 4.441, "Molière": 6.08}], "closest_approach": {"about": "The turning point of a head-on collision with that energy in the centre-of-mass frame, by interpolating each method's energies.", "values": [{"energy_eV": 1, "distance_Å": {"r²SCAN": 1.112, "LDA": 1.086, "PBE0": 1.119, "ωB97M-V": 1.12, "Hartree–Fock": 1.219, "MP2": 1.129, "CCSD(T)": 1.131, "ZBL": 1.776, "Kr–C": 1.856, "Molière": 1.972}, "formulas'_errors_in_%_of_r²SCAN's_distance": {"ZBL": 59.7, "Kr–C": 66.9, "Molière": 77.3}, "of_the_methods_but_Hartree–Fock": {"spread_in_%_of_r²SCAN's_distance": 4.0, "against_ZBL": "all stop the atoms closer together"}}, {"energy_eV": 3, "distance_Å": {"r²SCAN": 1.024, "LDA": 1.004, "PBE0": 1.028, "ωB97M-V": 1.03, "Hartree–Fock": 1.109, "MP2": 1.033, "CCSD(T)": 1.037, "ZBL": 1.37, "Kr–C": 1.438, "Molière": 1.555}, "formulas'_errors_in_%_of_r²SCAN's_distance": {"ZBL": 33.8, "Kr–C": 40.5, "Molière": 51.9}, "of_the_methods_but_Hartree–Fock": {"spread_in_%_of_r²SCAN's_distance": 3.3, "against_ZBL": "all stop the atoms closer together"}}, {"energy_eV": 10, "distance_Å": {"r²SCAN": 0.847, "LDA": 0.836, "PBE0": 0.848, "ωB97M-V": 0.85, "Hartree–Fock": 0.892, "MP2": 0.848, "CCSD(T)": 0.852, "ZBL": 0.987, "Kr–C": 1.036, "Molière": 1.128}, "formulas'_errors_in_%_of_r²SCAN's_distance": {"ZBL": 16.6, "Kr–C": 22.4, "Molière": 33.2}, "of_the_methods_but_Hartree–Fock": {"spread_in_%_of_r²SCAN's_distance": 1.9, "against_ZBL": "all stop the atoms closer together"}}, {"energy_eV": 30, "distance_Å": {"r²SCAN": 0.641, "LDA": 0.637, "PBE0": 0.64, "ωB97M-V": 0.639, "Hartree–Fock": 0.652, "MP2": 0.64, "CCSD(T)": 0.639, "ZBL": 0.697, "Kr–C": 0.731, "Molière": 0.78}, "formulas'_errors_in_%_of_r²SCAN's_distance": {"ZBL": 8.8, "Kr–C": 14.2, "Molière": 21.8}, "of_the_methods_but_Hartree–Fock": {"spread_in_%_of_r²SCAN's_distance": 0.6, "against_ZBL": "all stop the atoms closer together"}}, {"energy_eV": 100, "distance_Å": {"r²SCAN": 0.4355, "LDA": 0.4347, "PBE0": 0.4354, "ωB97M-V": 0.4353, "Hartree–Fock": 0.4383, "MP2": 0.4354, "CCSD(T)": 0.4356, "ZBL": 0.4468, "Kr–C": 0.4655, "Molière": 0.4729}, "formulas'_errors_in_%_of_r²SCAN's_distance": {"ZBL": 2.6, "Kr–C": 6.9, "Molière": 8.6}, "of_the_methods_but_Hartree–Fock": {"spread_in_%_of_r²SCAN's_distance": 0.2, "against_ZBL": "all stop the atoms closer together"}}, {"energy_eV": 300, "distance_Å": {"r²SCAN": 0.2803, "LDA": 0.2799, "PBE0": 0.2803, "ωB97M-V": 0.2803, "Hartree–Fock": 0.2813, "MP2": 0.2803, "CCSD(T)": 0.2805, "ZBL": 0.2756, "Kr–C": 0.2828, "Molière": 0.2783}, "formulas'_errors_in_%_of_r²SCAN's_distance": {"ZBL": -1.7, "Kr–C": 0.9, "Molière": -0.7}, "of_the_methods_but_Hartree–Fock": {"spread_in_%_of_r²SCAN's_distance": 0.2, "against_ZBL": "all stop the atoms farther apart"}}, {"energy_eV": 1000, "distance_Å": {"r²SCAN": 0.1444, "LDA": 0.1443, "PBE0": 0.1444, "ωB97M-V": 0.1444, "Hartree–Fock": 0.1445, "MP2": 0.1443, "CCSD(T)": 0.1444, "ZBL": 0.144, "Kr–C": 0.1464, "Molière": 0.1425}, "formulas'_errors_in_%_of_r²SCAN's_distance": {"ZBL": -0.3, "Kr–C": 1.4, "Molière": -1.3}, "of_the_methods_but_Hartree–Fock": {"spread_in_%_of_r²SCAN's_distance": 0.1, "against_ZBL": "all stop the atoms farther apart"}}, {"energy_eV": 3000, "distance_Å": {"r²SCAN": 0.0697, "LDA": 0.0697, "PBE0": 0.0697, "ωB97M-V": 0.0697, "Hartree–Fock": 0.0697, "MP2": 0.0697, "CCSD(T)": 0.0697, "ZBL": 0.0699, "Kr–C": 0.0711, "Molière": 0.0686}, "formulas'_errors_in_%_of_r²SCAN's_distance": {"ZBL": 0.3, "Kr–C": 2.1, "Molière": -1.5}, "of_the_methods_but_Hartree–Fock": {"spread_in_%_of_r²SCAN's_distance": 0.0, "against_ZBL": "all stop the atoms closer together"}}]}, "momentum_transfer_cross_section": {"about": "The classical scattering integral of 1 − cos θ over the impact area, at that energy in the centre-of-mass frame, by our own quadrature. A calculated curve counts only where it's positive, so the pair's attraction is left out. The nuclear stopping is the energy that the moving atom loses to one at rest, integrated over the impact area, and so is that area times half its loss in a head-on collision. It's for the elements' mean masses, and leaves out electronic stopping.", "values": [{"energy_eV": 100, "area_Å²": {"r²SCAN": 0.786, "LDA": 0.782, "PBE0": 0.785, "ωB97M-V": 0.783, "Hartree–Fock": 0.8, "MP2": 0.784, "CCSD(T)": 0.784, "ZBL": 0.859, "Kr–C": 0.941, "Molière": 1.02}, "formulas'_errors_in_%_of_r²SCAN's_area": {"ZBL": 9.3, "Kr–C": 19.7, "Molière": 29.7}, "nuclear_stopping": {"H on V": {"energy_in_the_laboratory_eV": 102, "eV_Å²": {"r²SCAN": 3.05, "ZBL": 3.33}}, "V on H": {"energy_in_the_laboratory_eV": 5154, "eV_Å²": {"r²SCAN": 154.0, "ZBL": 169.0}}}}, {"energy_eV": 300, "area_Å²": {"r²SCAN": 0.355, "LDA": 0.354, "PBE0": 0.354, "ωB97M-V": 0.354, "Hartree–Fock": 0.357, "MP2": 0.354, "CCSD(T)": 0.355, "ZBL": 0.354, "Kr–C": 0.379, "Molière": 0.38}, "formulas'_errors_in_%_of_r²SCAN's_area": {"ZBL": -0.2, "Kr–C": 6.9, "Molière": 7.1}, "nuclear_stopping": {"H on V": {"energy_in_the_laboratory_eV": 306, "eV_Å²": {"r²SCAN": 4.13, "ZBL": 4.12}}, "V on H": {"energy_in_the_laboratory_eV": 15461, "eV_Å²": {"r²SCAN": 209.0, "ZBL": 208.0}}}}, {"energy_eV": 1000, "area_Å²": {"r²SCAN": 0.113, "LDA": 0.113, "PBE0": 0.113, "ωB97M-V": 0.113, "Hartree–Fock": 0.114, "MP2": 0.113, "CCSD(T)": 0.114, "ZBL": 0.11, "Kr–C": 0.115, "Molière": 0.111}, "formulas'_errors_in_%_of_r²SCAN's_area": {"ZBL": -2.7, "Kr–C": 1.5, "Molière": -2.5}, "nuclear_stopping": {"H on V": {"energy_in_the_laboratory_eV": 1020, "eV_Å²": {"r²SCAN": 4.4, "ZBL": 4.28}}, "V on H": {"energy_in_the_laboratory_eV": 51537, "eV_Å²": {"r²SCAN": 223.0, "ZBL": 216.0}}}}, {"energy_eV": 3000, "area_Å²": {"r²SCAN": 0.0309, "LDA": 0.0309, "PBE0": 0.0309, "ωB97M-V": 0.0309, "Hartree–Fock": 0.0309, "MP2": 0.0309, "CCSD(T)": 0.0309, "ZBL": 0.0307, "Kr–C": 0.0318, "Molière": 0.03}, "formulas'_errors_in_%_of_r²SCAN's_area": {"ZBL": -0.6, "Kr–C": 3.1, "Molière": -2.7}, "nuclear_stopping": {"H on V": {"energy_in_the_laboratory_eV": 3059, "eV_Å²": {"r²SCAN": 3.6, "ZBL": 3.57}}, "V on H": {"energy_in_the_laboratory_eV": 154612, "eV_Å²": {"r²SCAN": 182.0, "ZBL": 181.0}}}}]}, "electronic_states": {"about": "In r²SCAN. The screening is the energy as a share of the bare nuclei's repulsion. The spin is the excess of electrons with one spin over those with the other, or 2S. Where S² is well over S(S + 1), the determinant mixes several spin states, and its spin needn't be the true ground state's. Other methods' spins are given where their lowest configuration's differs. A dipole is positive if the second atom's end is. The next configuration's energy is over the lowest's, and is given only where one that was run lies within 1 eV. It has to differ in its numbers of σ, π, δ or φ electrons, or of doubly filled orbitals.", "values": [{"distance_Å": 0.05, "screening": 0.707, "electrons": "12 σ, 10 π, 2 δ", "spin": 6, "S²": 12.0, "highest_filled_level_eV": -3.86, "dipole_D": 0.35, "starts_tried": 17}, {"distance_Å": 0.07, "screening": 0.63, "electrons": "12 σ, 10 π, 2 δ", "spin": 6, "S²": 12.0, "highest_filled_level_eV": -3.77, "dipole_D": 0.47, "starts_tried": 17}, {"distance_Å": 0.1, "screening": 0.536, "electrons": "12 σ, 10 π, 2 δ", "spin": 6, "S²": 12.0, "highest_filled_level_eV": -3.63, "dipole_D": 0.47, "starts_tried": 18}, {"distance_Å": 0.125, "screening": 0.475, "electrons": "12 σ, 10 π, 2 δ", "spin": 6, "S²": 12.0, "highest_filled_level_eV": -3.49, "dipole_D": 0.39, "starts_tried": 18}, {"distance_Å": 0.15, "screening": 0.425, "electrons": "12 σ, 10 π, 2 δ", "spin": 6, "S²": 12.0, "highest_filled_level_eV": -3.36, "dipole_D": 0.31, "next_configuration_eV": 0.75, "starts_tried": 18}, {"distance_Å": 0.2, "screening": 0.349, "electrons": "13 σ, 10 π, 1 δ", "spin": 4, "S²": 6.0, "highest_filled_level_eV": -3.68, "dipole_D": 0.09, "starts_tried": 18}, {"distance_Å": 0.25, "screening": 0.287, "electrons": "13 σ, 10 π, 1 δ", "spin": 4, "S²": 6.0, "highest_filled_level_eV": -3.4, "dipole_D": 0.07, "starts_tried": 18}, {"distance_Å": 0.3, "screening": 0.234, "electrons": "13 σ, 10 π, 1 δ", "spin": 4, "S²": 6.0, "highest_filled_level_eV": -3.26, "dipole_D": 0.11, "starts_tried": 17}, {"distance_Å": 0.35, "screening": 0.19, "electrons": "13 σ, 10 π, 1 δ", "spin": 4, "S²": 6.0, "highest_filled_level_eV": -3.19, "dipole_D": 0.21, "starts_tried": 17}, {"distance_Å": 0.4, "screening": 0.153, "electrons": "13 σ, 10 π, 1 δ", "spin": 4, "S²": 6.0, "highest_filled_level_eV": -3.14, "dipole_D": 0.34, "starts_tried": 19}, {"distance_Å": 0.45, "screening": 0.124, "electrons": "13 σ, 10 π, 1 δ", "spin": 4, "S²": 6.0, "highest_filled_level_eV": -3.08, "dipole_D": 0.5, "spin_in_other_methods": {"ωB97M-V": 2, "Hartree–Fock": 2, "CCSD(T)": 2}, "next_configuration_eV": 0.94, "starts_tried": 17}, {"distance_Å": 0.5, "screening": 0.101, "electrons": "13 σ, 10 π, 1 δ", "spin": 4, "S²": 6.0, "highest_filled_level_eV": -3.03, "dipole_D": 0.65, "spin_in_other_methods": {"ωB97M-V": 2, "Hartree–Fock": 2, "CCSD(T)": 2}, "next_configuration_eV": 0.84, "starts_tried": 17}, {"distance_Å": 0.6, "screening": 0.0677, "electrons": "13 σ, 10 π, 1 δ", "spin": 4, "S²": 6.0, "highest_filled_level_eV": -3.04, "dipole_D": 0.89, "spin_in_other_methods": {"ωB97M-V": 2, "Hartree–Fock": 2, "MP2": 2, "CCSD(T)": 2}, "next_configuration_eV": 0.74, "starts_tried": 17}, {"distance_Å": 0.7, "screening": 0.0463, "electrons": "13 σ, 10 π, 1 δ", "spin": 4, "S²": 6.0, "highest_filled_level_eV": -3.26, "dipole_D": 1.07, "spin_in_other_methods": {"ωB97M-V": 2, "Hartree–Fock": 2, "CCSD(T)": 2}, "next_configuration_eV": 0.83, "starts_tried": 17}, {"distance_Å": 0.8, "screening": 0.0312, "electrons": "13 σ, 10 π, 1 δ", "spin": 4, "S²": 6.0, "highest_filled_level_eV": -3.51, "dipole_D": 1.17, "spin_in_other_methods": {"ωB97M-V": 2, "CCSD(T)": 2}, "starts_tried": 17}, {"distance_Å": 0.9, "screening": 0.0199, "electrons": "13 σ, 10 π, 1 δ", "spin": 4, "S²": 6.0, "highest_filled_level_eV": -3.75, "dipole_D": 1.22, "next_configuration_eV": 0.88, "starts_tried": 17}, {"distance_Å": 1.0, "screening": 0.0111, "electrons": "13 σ, 10 π, 1 δ", "spin": 4, "S²": 6.01, "highest_filled_level_eV": -3.84, "dipole_D": 1.24, "next_configuration_eV": 0.73, "starts_tried": 17}, {"distance_Å": 1.1, "screening": 0.00408, "electrons": "13 σ, 10 π, 1 δ", "spin": 4, "S²": 6.01, "highest_filled_level_eV": -3.94, "dipole_D": 1.3, "next_configuration_eV": 0.6, "starts_tried": 17}, {"distance_Å": 1.2, "screening": -0.00142, "electrons": "13 σ, 10 π, 1 δ", "spin": 4, "S²": 6.01, "highest_filled_level_eV": -4.05, "dipole_D": 1.41, "next_configuration_eV": 0.5, "starts_tried": 18}, {"distance_Å": 1.3, "screening": -0.00567, "electrons": "13 σ, 10 π, 1 δ", "spin": 4, "S²": 6.01, "highest_filled_level_eV": -4.17, "dipole_D": 1.56, "next_configuration_eV": 0.42, "starts_tried": 22}]}, "convergence_with_the_basis": [{"distance_Å": 0.07, "r²SCAN_eV": {"double_zeta": 2981.2, "triple_zeta": 2980.5, "quadruple_zeta": 2980.4}, "triple_over_quadruple_in_%": 0.0}, {"distance_Å": 0.3, "r²SCAN_eV": {"double_zeta": 258.8, "triple_zeta": 258.5, "quadruple_zeta": 258.5}, "triple_over_quadruple_in_%": 0.0}, {"distance_Å": 0.6, "r²SCAN_eV": {"double_zeta": 37.58, "triple_zeta": 37.38, "quadruple_zeta": 37.29}, "triple_over_quadruple_in_%": 0.2}, {"distance_Å": 1.0, "r²SCAN_eV": {"double_zeta": 3.654, "triple_zeta": 3.671, "quadruple_zeta": 3.657}, "triple_over_quadruple_in_%": 0.4}], "against_VASP": {"about": "How close VASP's PAW files can come. These are other runs than those above: r²SCAN without spin and with Fermi smearing of 0.3 eV, for the pair and its atoms, so that both codes treat spin and occupations alike. The values are free energies. VASP had its PBE-made files, a cubic box of 11 Å and the stated cutoff. Its error is against PySCF with all electrons, and includes those of its frozen cores, its overlapping spheres, its cutoff and its box, and that of PySCF's basis. The box's reached 3.5% in tests with Cs, at 3 eV. VASP's error is given as a percentage only where the all-electron repulsion is over 3 eV. A null is a run that didn't converge or finish, as VASP's may not where its spheres overlap far.", "values": [{"distance_Å": 0.3, "all_electrons_eV": 257.1, "VASP_eV": {"H and V at 400 eV": 144.0, "H and V_pv at 400 eV": 254.4, "H_h_GW and V_sv_GW at 900 eV": 281.5}, "error_in_%": {"H and V at 400 eV": -44.0, "H and V_pv at 400 eV": -1.0, "H_h_GW and V_sv_GW at 900 eV": 9.5}}, {"distance_Å": 0.35, "all_electrons_eV": 177.8, "VASP_eV": {"H and V at 400 eV": 111.3, "H and V_pv at 400 eV": 186.7, "H_h_GW and V_sv_GW at 900 eV": 202.5}, "error_in_%": {"H and V at 400 eV": -37.4, "H and V_pv at 400 eV": 5.0, "H_h_GW and V_sv_GW at 900 eV": 13.9}}, {"distance_Å": 0.4, "all_electrons_eV": 125.1, "VASP_eV": {"H and V at 400 eV": 87.25, "H and V_pv at 400 eV": 138.6, "H_h_GW and V_sv_GW at 900 eV": 146.7}, "error_in_%": {"H and V at 400 eV": -30.3, "H and V_pv at 400 eV": 10.8, "H_h_GW and V_sv_GW at 900 eV": 17.2}}, {"distance_Å": 0.45, "all_electrons_eV": 89.45, "VASP_eV": {"H and V at 400 eV": 68.98, "H and V_pv at 400 eV": 103.7, "H_h_GW and V_sv_GW at 900 eV": 106.5}, "error_in_%": {"H and V at 400 eV": -22.9, "H and V_pv at 400 eV": 15.9, "H_h_GW and V_sv_GW at 900 eV": 19.1}}, {"distance_Å": 0.5, "all_electrons_eV": 64.95, "VASP_eV": {"H and V at 400 eV": 54.8, "H and V_pv at 400 eV": 77.88, "H_h_GW and V_sv_GW at 900 eV": 77.42}, "error_in_%": {"H and V at 400 eV": -15.6, "H and V_pv at 400 eV": 19.9, "H_h_GW and V_sv_GW at 900 eV": 19.2}}, {"distance_Å": 0.6, "all_electrons_eV": 35.61, "VASP_eV": {"H and V at 400 eV": 34.66, "H and V_pv at 400 eV": 44.12, "H_h_GW and V_sv_GW at 900 eV": 40.97}, "error_in_%": {"H and V at 400 eV": -2.7, "H and V_pv at 400 eV": 23.9, "H_h_GW and V_sv_GW at 900 eV": 15.0}}, {"distance_Å": 0.7, "all_electrons_eV": 20.14, "VASP_eV": {"H and V at 400 eV": 21.53, "H and V_pv at 400 eV": 24.8, "H_h_GW and V_sv_GW at 900 eV": 21.89}, "error_in_%": {"H and V at 400 eV": 6.9, "H and V_pv at 400 eV": 23.1, "H_h_GW and V_sv_GW at 900 eV": 8.7}}, {"distance_Å": 0.8, "all_electrons_eV": 11.26, "VASP_eV": {"H and V at 400 eV": 12.71, "H and V_pv at 400 eV": 13.49, "H_h_GW and V_sv_GW at 900 eV": 11.68}, "error_in_%": {"H and V at 400 eV": 12.9, "H and V_pv at 400 eV": 19.8, "H_h_GW and V_sv_GW at 900 eV": 3.7}}, {"distance_Å": 0.9, "all_electrons_eV": 5.771, "VASP_eV": {"H and V at 400 eV": 6.745, "H and V_pv at 400 eV": 6.752, "H_h_GW and V_sv_GW at 900 eV": 5.829}, "error_in_%": {"H and V at 400 eV": 16.9, "H and V_pv at 400 eV": 17.0, "H_h_GW and V_sv_GW at 900 eV": 1.0}}, {"distance_Å": 1.0, "all_electrons_eV": 2.204, "VASP_eV": {"H and V at 400 eV": 2.741, "H and V_pv at 400 eV": 2.632, "H_h_GW and V_sv_GW at 900 eV": 2.2}}, {"distance_Å": 1.1, "all_electrons_eV": -0.158, "VASP_eV": {"H and V at 400 eV": 0.105, "H and V_pv at 400 eV": 0.048, "H_h_GW and V_sv_GW at 900 eV": -0.162}}, {"distance_Å": 1.2, "all_electrons_eV": -1.711, "VASP_eV": {"H and V at 400 eV": -1.592, "H and V_pv at 400 eV": -1.603, "H_h_GW and V_sv_GW at 900 eV": -1.712}}, {"distance_Å": 1.3, "all_electrons_eV": -2.702, "VASP_eV": {"H and V at 400 eV": -2.652, "H and V_pv at 400 eV": -2.638, "H_h_GW and V_sv_GW at 900 eV": -2.702}}, {"distance_Å": 1.4, "all_electrons_eV": -3.298, "VASP_eV": {"H and V at 400 eV": -3.279, "H and V_pv at 400 eV": -3.259, "H_h_GW and V_sv_GW at 900 eV": -3.297}}]}, "run_times": ["a free atom's levels in PySCF, in r²SCAN and then Hartree–Fock, to choose its frozen core, 2 runs (1 atoms): 2 to 5 s each on 16 vCPUs (AMD EPYC).", "all-electron runs of a free atom in PySCF: a search of its configurations in r²SCAN, and then LDA, PBE0, ωB97M-V, Hartree–Fock, MP2 and CCSD(T), 2 runs (1 atoms): 9 to 315 s each on 16 vCPUs (AMD EPYC).", "all-electron runs of the pair at each distance in PySCF: a search of its configurations in r²SCAN, and then LDA, PBE0, ωB97M-V, Hartree–Fock, MP2 and CCSD(T) (2 atoms): 1,662 s on 16 vCPUs (AMD EPYC).", "a search of the pair's configurations, in all-electron Hartree–Fock in PySCF (2 atoms): 110 s on 16 vCPUs (AMD EPYC).", "all-electron runs of a free atom in PySCF, from each high-spin filling of its s and d orbitals: r²SCAN, LDA, PBE0, ωB97M-V, Hartree–Fock, MP2 and CCSD(T) (1 atoms): 146 s on 16 vCPUs (AMD EPYC).", "all-electron r²SCAN single points without spin in PySCF, of the pair and its atoms (2 atoms): 34 s on 16 vCPUs (AMD EPYC)."]}